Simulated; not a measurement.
{"formula": "Be3(PO4)2·2H2O", "space_group": "C2/c", "property": "dielectric response", "method": {"name": "r²SCAN perturbation theory, at 0 K", "program": "dft"}, "notes": ["Harmonic stretches of bonds to H lie several per cent above the real ones.", "Any group that turns in the real crystal, and would add to the static permittivity, is held here in one orientation.", "The indices and the reflectance, at normal incidence, hold well below the gap and above the vibrations, and the polarisability is by Clausius and Mossotti's relation. A single permittivity is a mean over directions, and the single index and the reflectance follow from the mean electronic permittivity. The principal indices are listed lowest first, and the birefringence is their spread.", "Tensors have x along a and y in the plane of a and b, and a Born tensor is that of the atom at its site's listed position, with a row for each direction of the field. An element's sites are numbered in the structure's order.", "The listed frequencies are harmonic, at Γ and transverse, with each degenerate set given once. Stability away from Γ wasn't calculated.", "The remaining notes are on the crystal's structure and ground state.", "The gap in r²SCAN is typically 20 to 30% too narrow, by our tests."], "values": {"static_permittivity": 5.59, "electronic_permittivity": 2.43, "ionic_permittivity": 3.15, "refractive_index": 1.56, "principal_refractive_indices": [1.554, 1.559, 1.568], "birefringence": 0.014, "reflectance_below_the_gap": 0.048, "electronic_polarisability_Å3_per_formula_unit": 13.4, "static_permittivity_tensor": [[5.11, 0, -0.24], [0, 5.44, 0], [-0.24, 0, 6.21]], "electronic_permittivity_tensor": [[2.42, 0, -0.01], [0, 2.46, 0], [-0.01, 0, 2.42]], "born_charges_e": [{"site": "Be1", "mean": 1.91, "tensor": [[2.35, 0, 0.3], [0, 1.74, 0], [0.19, 0, 1.64]]}, {"site": "Be2", "mean": 1.93, "tensor": [[1.77, 0.12, -0.08], [-0.17, 2.01, 0.13], [0.12, -0.16, 2.02]]}, {"site": "H1", "mean": 0.53, "tensor": [[0.39, 0, 0.07], [0.03, 0.68, -0.11], [0.04, -0.12, 0.51]]}, {"site": "H2", "mean": 0.67, "tensor": [[0.74, -0.36, -0.23], [-0.37, 0.63, 0.14], [-0.32, 0.22, 0.63]]}, {"site": "P", "mean": 3.48, "tensor": [[3.42, 0.18, 0.1], [-0.01, 3.45, -0.02], [0.16, -0.13, 3.56]]}, {"site": "O1", "mean": -1.02, "tensor": [[-1.0, 0.04, 0.23], [0.13, -1.06, 0.04], [0.24, 0.01, -0.99]]}, {"site": "O2", "mean": -1.59, "tensor": [[-2.18, -0.06, -0.65], [-0.06, -1.25, -0.02], [-0.57, -0.04, -1.34]]}, {"site": "O3", "mean": -1.66, "tensor": [[-1.4, 0.16, -0.19], [0.14, -1.29, -0.34], [-0.3, -0.41, -2.28]]}, {"site": "O4", "mean": -1.58, "tensor": [[-1.39, -0.49, 0.08], [-0.57, -2.23, 0.13], [0.04, 0.07, -1.13]]}, {"site": "O5", "mean": -1.71, "tensor": [[-1.53, -0.38, 0.53], [-0.46, -1.81, 0.09], [0.49, -0.04, -1.79]]}], "infrared_active_frequencies_cm-1": [104, 147, 174, 177, 184, 189, 207, 212, 267, 271, 304, 322, 327, 351, 369, 435, 444, 455, 460, 472, 497, 499, 520, 543, 554, 575, 625, 665, 675, 684, 698, 712, 729, 737, 768, 790, 810, 819, 877, 915, 964, 975, 1085, 1088, 1092, 1139, 1166, 1199, 1627, 1646, 3372, 3393, 3664, 3669], "permittivity_that_each_adds": [0.44, 0.02, 0.04, 0.15, 0.08, 0.11, 0.01, 0.04, 0.03, 0.01, 0.01, 0.01, 0.02, 0.01, 0.02, 0.09, 0.21, 0.09, 0.01, 0.13, 0.01, 0.12, 0.02, 0.09, 0.04, 0.01, 0.02, 0.08, 0.14, 0.03, 0.0, 0.19, 0.0, 0.09, 0.05, 0.01, 0.04, 0.12, 0.06, 0.05, 0.02, 0.1, 0.06, 0.02, 0.13, 0.03, 0.02, 0.01, 0.01, 0.0, 0.02, 0.0, 0.0, 0.01], "other_optical_frequencies_cm-1": [65, 98, 113, 127, 164, 173, 190, 205, 206, 219, 225, 230, 280, 288, 321, 338, 342, 370, 396, 423, 433, 446, 469, 493, 511, 518, 566, 569, 570, 603, 632, 676, 687, 704, 737, 740, 760, 795, 816, 819, 832, 894, 933, 957, 983, 1044, 1081, 1103, 1116, 1136, 1188, 1625, 1653, 3383, 3393, 3668, 3669], "highest_polar_longitudinal_frequency_cm-1": 3685}, "structure": {"cell": {"a": 15.95, "b": 4.57, "c": 9.531, "beta": 94.36}, "sites": [["Be", "4e", 0, 0.1941, 0.25], ["Be", "8f", 0.2479, 0.0498, 0.1575], ["H", "8f", 0.0651, 0.3904, 0.6878], ["H", "8f", 0.0916, 0.3403, 0.0945], ["P", "8f", 0.1551, 0.0464, 0.3965], ["O", "8f", 0.0462, 0.4254, 0.1458], ["O", "8f", 0.0663, 0.0158, 0.8336], ["O", "8f", 0.1668, 0.0782, 0.0456], ["O", "8f", 0.1757, 0.3706, 0.3941], ["O", "8f", 0.219, 0.1123, 0.8026]], "relaxed_in": "r²SCAN", "starting_structure": "a measured one from the Crystallography Open Database"}, "ground_state": {"method": "r²SCAN", "program": "dft", "energy_above_hull_meV_per_atom": 0, "magnetic_order": "none"}, "notes_on_the_results": {"notes": ["Of the 3.15 that the ions add to the mean permittivity, 0.44 comes from the vibration at 104 cm⁻¹ (kinetic energy 80% O and 10% H). The polar vibrations' mean frequency, weighted by what each adds and taken over inverse squares, is 227 cm⁻¹.", "The lowest optical vibration's kinetic energy is 73% O and 16% P, and the highest one's 94% H.", "The structure's symmetry forbids piezoelectricity."], "on_the_method": {"known_error": "In our tests against measurements, in r²SCAN, electronic permittivities of main-group and closed-shell compounds were typically 4% too high (65 crystals), and static ones under 20 were 4% off (85, mostly measured at room temperature), but no tested crystal was molecular or hydrogen-bonded."}}, "run_times": {"this_property": ["r²SCAN DFPT Γ-point phonons, permittivity and Born charges with their ground state (38 atoms, 30 k-points, further k-points of its own for the field's response): 67 s on 16 vCPUs (AMD EPYC)."]}}